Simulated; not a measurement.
{"formula": "C16H6O8Zn2", "space_group": "C2/c", "property": "surface energy and band edges", "of": {"face": "(1 0 -1)", "termination": "O, with CO at 0.96 Å and H at 1.54 Å beneath it as cut"}, "method": {"name": "r²SCAN+rVV10 on a slab, with HSE06 for the band edges that are marked so", "program": "dft", "known_error": "In our tests on ten faces, ionisation energies were on average 0.4 eV off in HSE06 and 0.8 in r²SCAN, and up to 1.1 and 1.7 too low (MgO), and seven faces' affinities 0.3 and 0.4 eV off on average, and up to 0.9 and 1.2; the surface energy is untested."}, "notes": ["The band edges are the crystal's own, and leave out the face's states in the gap.", "The cut isn't flat, but goes round some atoms.", "The cut breaks 2.2 Zn–O (1.97 Å) bonds per nm², for the two new faces together.", "The slab is bare and stoichiometric. A learned potential (PET-OMat) chose its cut and starting positions, from which r²SCAN+rVV10 relaxed it, with its middle held. A reconstruction may have been missed.", "The remaining notes are on the crystal's structure and ground state.", "The gap in r²SCAN+rVV10 is typically 20 to 30% too narrow, by our tests."], "caution": "Some of these results are doubtful; see the notes after them.", "structure": {"cell": {"a": 12.025, "b": 14.711, "c": 8.673, "beta": 107.58}, "sites": [["Zn", "8f", 0.1385, 0.0391, 0.3961], ["H", "8f", 0.146, 0.2286, 0.9645], ["H", "8f", 0.1487, 0.3973, 0.9616], ["H", "8f", 0.1862, 0.3101, 0.3112], ["C", "4e", 0, 0.1987, 0.25], ["C", "4e", 0, 0.2994, 0.25], ["C", "4e", 0, 0.4909, 0.25], ["C", "4e", 0, 0.5912, 0.25], ["C", "4e", 0, 0.7818, 0.25], ["C", "4e", 0, 0.8829, 0.25], ["C", "8f", 0.083, 0.2662, 0.8699], ["C", "8f", 0.0842, 0.3603, 0.8682], ["C", "8f", 0.1037, 0.4412, 0.2747], ["C", "8f", 0.1045, 0.3469, 0.285], ["C", "8f", 0.2145, 0.4822, 0.2643], ["O", "8f", 0.0626, 0.0775, 0.8757], ["O", "8f", 0.0939, 0.16, 0.327], ["O", "8f", 0.1884, 0.0368, 0.6343], ["O", "8f", 0.2074, 0.4725, 0.6381]], "relaxed_in": "r²SCAN+rVV10", "starting_structure": "a measured one from the Crystallography Open Database", "slab": {"atoms": 320, "thickness_A": 19.8, "surface_cell": {"a": 12.52, "b": 14.71, "gamma": 90.0}}}, "values": {"surface_energy_J_per_m2": 0.34, "ionisation_energy_eV": 8.32, "electron_affinity_eV": 5.09, "ionisation_energy_hse06_eV": 8.79, "electron_affinity_hse06_eV": 4.82, "gap_at_face_eV": 1.69, "filled_surface_states_above_valence_top_eV": 1.55, "tensile_surface_stress_averaged_over_directions_N_per_m": 0.3, "outer_atoms_move_out_from_slab_middle_A": {"O": -0.28}}, "ground_state": {"method": "r²SCAN+rVV10", "program": "dft", "energy_above_hull_meV_per_atom": 199, "magnetic_order": "none"}, "notes_on_the_results": {"notes": ["Relaxing moves Zn atoms by up to 1.2 Å, so the values are of a face that has rearranged, and may no longer end as it was cut."]}, "run_times": {"this_property": ["The learned potential PET-OMat, first guess at the structure, which DFT may not use (64 atoms): 19 s on 4 vCPUs (Intel Xeon).", "The learned potential PET-OMat, screening and relaxations of candidate slabs, 5 runs: from 14 s (at most 128 atoms) to 17 min (at most 200 atoms, 7 faces) on 16 vCPUs, summing to 44 min.", "r²SCAN+rVV10 relaxation in a fixed cell, 6 runs (4 k-points, cell with vacuum): from 50 s (128 atoms, 9 steps) to 6.8 min (320 atoms, 9 steps) on 16 vCPUs, summing to 19 min.", "r²SCAN+rVV10 single point, 12 runs: from 11 s (64 atoms, 3×3×3 k-mesh) to 3.6 min (320 atoms, 4 k-points, cell with vacuum) on 16 vCPUs (Intel Xeon), summing to 12 min.", "r²SCAN+rVV10 single point with band energies, 5 runs: from 11 s (64 atoms, 12 k-points, bands at 1 k-point) to 5.2 min (320 atoms, 4 k-points, bands at 12 k-points, cell with vacuum) on 16 vCPUs (Intel Xeon), summing to 12 min.", "HSE06 single point with band energies (64 atoms, 12 k-points, bands at 1 k-point): 38 s on 32 vCPUs (Intel Xeon).", "HSE06 single point, 3 runs (cell with vacuum): from 2.6 min (192 atoms, 1 k-point) to 4.3 min (128 atoms, 4 k-points) on 16 vCPUs (Intel Xeon), summing to 10 min.", "Together these used 27 vCPU-hours.", "These runs were for 3 cuts of its faces together."]}}